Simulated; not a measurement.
{"material": "amorphous Si₄₄H₃₃N₂₃ at 2.417 g/cm³", "nominal_atomic_percent": {"H": 33.0, "N": 23.0, "Si": 44.0}, "how_its_cells_were_made": "Learned potentials (NEPs) cooled 6 melts of about 130 atoms (starting temperature 2900 to 3300 K) at 7.3 to 110 K/ps, at the stated density. Of several coolings of each, the amorphous one of lowest energy was annealed by the learned potential PET-MAD. The amorphous ones were 5 from NEP89 and 1 from the NEP fitted to PBEsol. VASP, in r²SCAN+rVV10 without spin, then relaxed each glass's atoms at 0 K. Springs hindered gas molecules from forming while it was hot. The density is an input. So fast a quench leaves far more dangling bonds than a real film has, and the composition may really crystallise or unmix.", "cell": "Number 6 of 6. One cell's values scatter about the glass's.", "atoms_in_the_cell": {"H": 42, "N": 30, "Si": 56}, "structure": {"method": "A learned potential's quench, last relaxed in r²SCAN+rVV10 by our DFT code.", "cubic_cell_side_angstrom": 11.182, "positions_angstrom": {"H": [[8.89, 9.63, 2.81], [1.78, 4.75, 7.53], [1.36, 11.07, 9.48], [2.81, 2.27, 5.43], [4.64, 0.74, 9.27], [4.86, 2.67, 7.01], [10.76, 4.44, 6.87], [6.91, 8.4, 8.66], [7.04, 2.85, 2.92], [4.94, 6.65, 8.83], [4.53, 6.55, 6.54], [9.84, 8.46, 1.21], [0.0, 6.73, 1.95], [3.92, 9.08, 9.44], [6.04, 3.15, 0.75], [8.94, 4.22, 3.68], [6.14, 10.39, 7.52], [9.63, 9.84, 5.08], [9.65, 8.69, 7.36], [10.29, 10.9, 1.94], [8.35, 2.13, 0.35], [0.79, 7.3, 4.42], [9.69, 6.04, 3.04], [3.52, 2.81, 8.47], [4.05, 10.8, 10.88], [7.78, 6.38, 8.14], [10.13, 6.61, 8.32], [8.44, 0.43, 4.17], [6.49, 10.64, 5.12], [4.81, 2.65, 1.92], [2.45, 7.28, 6.19], [6.83, 0.99, 8.37], [8.42, 10.27, 8.78], [4.41, 4.68, 5.97], [10.25, 1.1, 3.91], [8.49, 10.76, 6.48], [8.5, 3.69, 5.07], [3.2, 0.63, 4.23], [8.61, 2.61, 2.02], [3.11, 1.22, 8.13], [4.4, 1.31, 0.63], [3.76, 4.87, 7.73]], "N": [[1.91, 4.3, 9.86], [4.82, 4.34, 10.0], [7.57, 9.09, 11.16], [0.91, 9.38, 5.78], [3.15, 5.29, 3.85], [10.32, 8.94, 9.9], [7.65, 5.12, 1.62], [4.75, 8.78, 0.5], [10.49, 4.14, 1.56], [9.79, 1.9, 6.45], [10.75, 10.98, 7.91], [2.99, 10.3, 2.08], [2.89, 7.53, 2.03], [0.53, 2.47, 8.42], [9.17, 1.86, 9.23], [8.16, 3.86, 7.6], [3.35, 6.62, 10.68], [0.58, 6.67, 10.35], [4.97, 2.87, 4.39], [7.07, 1.74, 5.97], [1.89, 9.1, 10.96], [7.59, 4.17, 10.2], [4.77, 5.45, 1.59], [8.99, 6.65, 10.69], [6.29, 6.57, 10.91], [10.25, 4.39, 9.63], [5.98, 5.46, 4.03], [1.47, 8.39, 8.3], [1.91, 5.19, 1.27], [6.57, 7.63, 2.25]], "Si": [[1.45, 4.89, 4.24], [6.06, 0.97, 9.63], [6.38, 8.93, 7.38], [2.18, 2.53, 2.31], [5.04, 5.27, 8.34], [1.66, 10.89, 10.92], [7.19, 5.28, 7.33], [10.93, 1.34, 5.21], [0.84, 3.67, 7.15], [8.38, 2.84, 6.24], [10.84, 0.49, 0.79], [5.73, 2.2, 2.96], [2.76, 8.84, 3.09], [6.49, 8.87, 3.51], [1.17, 7.91, 6.65], [1.47, 2.82, 5.14], [9.29, 6.71, 4.34], [0.82, 9.53, 4.02], [2.97, 1.69, 0.33], [6.28, 5.9, 2.41], [4.4, 8.03, 6.66], [4.45, 10.41, 1.07], [7.2, 6.08, 5.13], [10.35, 1.45, 8.04], [7.7, 0.23, 5.43], [8.98, 1.04, 10.76], [4.45, 9.05, 4.62], [6.29, 8.08, 0.59], [9.17, 8.34, 11.09], [5.37, 1.97, 5.8], [6.3, 11.07, 2.29], [9.75, 9.7, 8.45], [0.1, 6.35, 5.44], [3.29, 3.3, 9.84], [7.25, 10.83, 0.08], [3.1, 9.1, 8.21], [0.71, 10.87, 6.58], [3.2, 5.85, 2.23], [10.28, 6.09, 9.7], [0.23, 2.7, 1.06], [6.2, 3.19, 10.49], [0.77, 8.32, 9.88], [4.11, 0.03, 5.4], [9.71, 8.98, 3.86], [8.89, 4.04, 2.24], [4.58, 4.57, 4.53], [7.62, 8.27, 5.53], [8.81, 3.57, 9.16], [1.9, 5.7, 10.82], [2.03, 0.26, 3.0], [2.84, 0.03, 7.32], [0.44, 3.34, 9.92], [0.42, 5.33, 2.18], [3.18, 8.09, 0.41], [7.72, 5.62, 11.15], [4.79, 5.77, 11.09]]}}, "density": {"method": "It's an input.", "g_per_cm3": 2.42}, "pressure": {"method": "The static pressure at that density, in r²SCAN+rVV10 by our DFT code.", "known_error": "It was within 1.5 GPa of VASP's in 19 films. It depends on the quench, and isn't a prediction of a deposited film's stress.", "gpa": 5.3}, "thermal_conductivity": {"method": "Calculated by the harmonic theory of Allen and Feldman, in r²SCAN+rVV10 without spin, by our plane-wave PAW DFT code. That relaxed the cell's atoms again at its volume, to 0.003 eV/Å, and found its force constants by perturbation theory, at 500 eV and the k-point (¼, ¼, ¼). They were interpolated to 4×4×4 wavevectors, with the long-ranged forces of the Born charges. A mode's diffusivity sums its couplings to the others by the heat flux, and we gave that sum's delta function a Gaussian's standard deviation of 1.5 meV, which is four spacings of the lower half of the modes. The modes have Bose–Einstein statistics, and the structure is frozen at every temperature. Anharmonicity, the long free paths of sound waves, any electrons' heat and a film's interfaces are left out.", "known_error": "It failed its check, and can read far too low. For 17 films of silicon nitride, silicon and carbon at room temperature, it gave a median 0.7 of the measured value, and 0.4 to 1.0 for eight in ten. It told them apart no better than one constant does. Hydrogenated silicon came out at a third of the measured value, and a bulk diamond-like carbon at under a tenth. Three carbon films read 0.8 to 1.5 at room temperature, and 0.4 to 0.9 at 100 K.", "at_300_k_w_per_m_k": 0.811, "along_x_y_and_z_at_300_k_w_per_m_k": [0.944, 0.816, 0.672], "by_temperature_w_per_m_k": {"100 K": 0.388, "150 K": 0.549, "200 K": 0.664, "250 K": 0.748, "300 K": 0.811, "400 K": 0.893, "500 K": 0.942, "600 K": 0.973}}, "dielectric_response": {"method": "Perturbation theory in r²SCAN+rVV10 by our DFT code, on a shifted 2×2×2 mesh, with the ions' part from the harmonic modes at Γ. One soft mode can dominate that part in a cell.", "known_error": "These weren't checked against measurements, and defect levels in a quenched cell's gap can inflate them. In 16 cells the electronic constant was a median 7% above that of a method in VASP, and the static one 11%.", "electronic_dielectric_constant": 7.37, "static_dielectric_constant": 11.7, "mean_born_charges_e": {"H": -0.54, "N": -2.87, "Si": 1.95}}, "run_times": ["r²SCAN+rVV10 relaxation, perturbation theory with a field and Allen–Feldman sums in our DFT code (128 atoms): 903 s on 16 vCPUs (AMD EPYC)."]}